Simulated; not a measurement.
{"formula": "Ni2NbGa", "space_group": "Fm-3m", "property": "surface energy and work function", "of": {"face": "(1 1 1)", "termination": "half a plane of Ga, with Ni at 0.86 Å beneath it as cut"}, "method": {"name": "r²SCAN on a slab", "program": "dft", "known_error": "In our r²SCAN tests, work functions were 0.2 eV too low on average and up to 0.7 (37 faces of 16 crystals), and five elements' mean surface energies within 21% of measurement; compounds' are untested."}, "notes": ["The slab has no spin, so any moment that Ni would take up at the face is left out.", "The surface stress is rough: in our test on one face of a metal, it went from 0.8 to 1.9 N/m with the mesh and the thickness.", "The cut leaves half of one plane on each side, and a face that ends in a whole plane can have very different values.", "The cut breaks 26.2 Ni–Ga (2.57 Å), 19.7 Nb–Ga (2.97 Å), 19.7 Ni–Ni (2.97 Å) and 13.1 Ni–Nb (2.57 Å) bonds per nm², for the two new faces together.", "The slab is bare and stoichiometric. A learned potential (PET-OMat) chose its cut and starting positions, from which r²SCAN relaxed it. A reconstruction may have been missed, and no other thickness was tried.", "The remaining notes are on the crystal's structure and ground state.", "A real form can lie above another if it is made at high pressure or temperature. DFT can also misrank two forms, as r²SCAN puts rutile above anatase, and hcp Co above bcc."], "structure": {"cell": {"a": 5.934}, "sites": [["Ni", "8c", 0.25, 0.25, 0.25], ["Nb", "4a", 0, 0, 0], ["Ga", "4b", 0.5, 0.5, 0.5]], "relaxed_in": "r²SCAN", "starting_structure": "a calculated one from the Materials Project", "slab": {"atoms": 40, "thickness_A": 17.1, "surface_cell": {"a": 4.2, "b": 7.27, "gamma": 90.0}}}, "values": {"surface_energy_J_per_m2": 2.02, "work_function_eV": 4.84, "tensile_surface_stress_averaged_over_directions_N_per_m": 1.4, "outer_atoms_move_out_from_slab_middle_A": {"Ga": -0.27}}, "ground_state": {"method": "r²SCAN", "program": "dft", "energy_above_hull_meV_per_atom": 40, "magnetic_order": "none"}, "notes_on_the_results": {"notes": ["Another cut of this face gives 2.18 J/m², as the mean of its two sides.", "The remaining notes are on the crystal's structure and ground state.", "The crystal lies 40 meV per atom above another structure of this formula, one from Alexandria in space group P6_3/mmc."]}, "run_times": {"this_property": ["The learned potential PET-OMat, first guess at the structure, which DFT may not use (4 atoms): 7 s on 4 vCPUs (Intel Xeon).", "The learned potential PET-OMat, screening and relaxations of candidate slabs, 3 runs (at most 112 atoms): from 25 s (1 face) to 76 s (7 faces) on 16 vCPUs (Intel Xeon), summing to 2.2 min.", "r²SCAN relaxation in a fixed cell, 5 runs (cell with vacuum): from 16 s (20 atoms, 81 k-points, 6 steps) to 62 s (40 atoms, 45 k-points, 6 steps) on 16 vCPUs (AMD EPYC), summing to 3.1 min.", "r²SCAN single point, 7 runs: from 16 s (20 atoms, 169 k-points, cell with vacuum) to 70 s (40 atoms, 104 k-points, cell with vacuum) on 16 vCPUs (AMD EPYC), summing to 4.6 min.", "r²SCAN single point, 3 runs (4 atoms): from 35 s (3,211 k-points) to 73 s (4,030 k-points) on 4 vCPUs (AMD EPYC), summing to 2.5 min.", "Together these used 2.8 vCPU-hours.", "These runs were for 5 cuts of its faces together."]}}